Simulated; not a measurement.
{"formula": "RbTlCdSe2", "space_group": "C2/m", "property": "orbital make-up of the electronic states", "method": {"name": "r²SCAN+rVV10, with Löwdin's projections of the states", "program": "our DFT code", "known_error": "In our tests on 61 crystals, our DFT code and VASP agreed within 0.05 eV on a centre and 1 point on a share nine times in ten, but another choice of orbitals often changes a share by 10 to 60% of itself, and typically moves a centre by 0.1 eV, or by 0.3 for an early metal's d and 0.7 for a metal's p."}, "notes": ["Our DFT code projects the states on free atoms' orbitals, made orthogonal by Löwdin's method, and our own script averages over energy, so counts and shares are approximate.", "A shell's centre is the mean energy of the middle 80% of its filled states, over all its element's atoms, and its marks are the means around their 10% and 90% points. Its count includes its share of the bonds, so a formally empty shell has one too.", "In our tests against measurement (in arXiv:1505.05245 and arXiv:2007.11150), r²SCAN put the d states of Zn and Cd 1.6 to 3.2 eV too high.", "Energies are from the valence-band top, and states are counted down to −17 eV. A shell may have gaps between its marks, so its centre is a mean and needn't be a level. Weight in a distant band can pull a mark far out, and the centre too.", "The shares of the highest filled and the lowest empty state are means over any states that are degenerate with them. Those within 0.3 eV can differ, since a flatter band nearby can outweigh that state.", "The rest of the states lies in shells that aren't named, such as most elements' outer s, or in no orbital, as between the atoms. Most metals' empty p shells aren't projected on, so their neighbours' counts and shares take in part of that weight.", "These states are calculated without spin–orbit coupling, which would split Rb 4p, Se 4p and Tl 6p.", "The remaining notes are on the crystal's structure and ground state.", "The gap in r²SCAN+rVV10 is typically 20 to 30% too narrow, by our tests."], "caution": "The crystal's structure or ground state is in some doubt; see the notes after the results.", "structure": {"cell": {"a": 17.397, "b": 4.422, "c": 9.764, "beta": 120.18}, "sites": [["Rb", "4i", 0.2307, 0, 0.2377], ["Tl", "4i", 0.435, 0, 0.1028], ["Cd", "4i", 0.0703, 0, 0.4372], ["Se", "4i", 0.1125, 0, 0.7429], ["Se", "4i", 0.3755, 0, 0.6406]], "relaxed_in": "r²SCAN+rVV10", "starting_structure": "a calculated one from the Alexandria database"}, "values": {"filled_shells": {"Rb 4p": {"electrons_per_atom": 6.0, "centre_eV": -10.93, "lower_mark_eV": -11.1, "upper_mark_eV": -10.7}, "Tl 6s": {"electrons_per_atom": 1.8, "centre_eV": -4.76, "lower_mark_eV": -6.2, "upper_mark_eV": -0.7}, "Tl 6p": {"electrons_per_atom": 1.2, "centre_eV": null, "lower_mark_eV": null, "upper_mark_eV": -0.6}, "Cd 4d": {"electrons_per_atom": 10.0, "centre_eV": -8.17, "lower_mark_eV": -8.4, "upper_mark_eV": -8.0}, "Se 4p": {"electrons_per_atom": 5.0, "centre_eV": -1.78, "lower_mark_eV": -4.4, "upper_mark_eV": -0.6}}, "shares_within_0.3_eV_of_the_valence_band_top_percent": {"Se 4p": 79, "Tl 6s": 11, "Tl 6p": 6, "Cd 4d": 2, "the rest": 3}, "shares_within_0.3_eV_of_the_conduction_band_bottom_percent": {"Tl 6p": 65, "Se 4p": 8, "the rest": 27}, "shares_of_the_highest_filled_state_percent": {"Se 4p": 81, "Tl 6s": 12, "Tl 6p": 4, "Cd 4d": 2, "the rest": 2}, "shares_of_the_lowest_empty_state_percent": {"Tl 6p": 65, "Se 4p": 7, "the rest": 28}}, "ground_state": {"method": "r²SCAN+rVV10", "program": "our DFT code", "energy_above_hull_meV_per_atom": 29, "magnetic_order": "none"}, "notes_on_the_results": {"notes": ["Part of Tl 6p lies far down, among the s bands, which pull its lower mark down to −12.2 eV, and can pull its centre too, which comes out at −3.26 eV, so neither is given as a value.", "The highest energy at which Rb 4p holds most of the states is −10.82 eV, with no empty range between that and the next filled states.", "The remaining notes are on the crystal's structure and ground state.", "The crystal's strongest bonds, judged by their lengths, formed layers before its relaxation, and now form a three-dimensional network."]}, "run_times": {"this_property": ["Our DFT code, r²SCAN+rVV10 single point with density of states (10 atoms, 6×6×6 k-mesh, 14×14×14 k-mesh for the density of states): 98 s on 16 vCPUs (Intel Xeon)."]}}